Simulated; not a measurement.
{"formula": "Bi3Te2Se2", "space_group": "C2/m", "property": "plasma frequency and Fermi velocity", "method": {"name": "r²SCAN+rVV10", "program": "The DFT code and BoltzTraP2 26.3.1", "known_error": "In our tests on 28 metals, its plasma frequencies missed the measured ones by 13% in the median and were mostly too high, most of all in the magnets Fe and FeSn, at 1.7 and 2.6 times the measured."}, "notes": ["BoltzTraP2 interpolated the bands from 614 irreducible k-points. The sums over the Fermi surface are at 300 K, without spin–orbit coupling. The plasma frequency is Drude's, unscreened. All electrons are taken to have one mean free path λ, which isn't calculated. Correlations that make electrons heavier are left out."], "caution": "The crystal's structure or ground state is in some doubt; see the notes after the results.", "structure": {"cell": {"a": 16.714, "b": 4.216, "c": 7.521, "beta": 114.92}, "sites": [["Bi", "2a", 0, 0, 0], ["Bi", "4i", 0.2548, 0, 0.2358], ["Te", "4i", 0.3823, 0, 0.7005], ["Se", "4i", 0.1398, 0, 0.8273]], "relaxed_in": "r²SCAN+rVV10", "starting_structure": "a calculated one from the Alexandria database"}, "values": {"plasma_frequency_eV": 2.78, "rms_fermi_velocity_1e5_m_per_s": 5.34, "resistivity_times_mean_free_path_1e-16_ohm_m2": 36.0, "lowest_plasma_frequency_eV": 1.58, "highest_plasma_frequency_eV": 3.38, "resistivity_times_mean_free_path_along_best_axis_1e-16_ohm_m2": 25.3, "resistivity_times_mean_free_path_along_worst_axis_1e-16_ohm_m2": 94.4}, "ground_state": {"method": "r²SCAN+rVV10", "program": "dft", "energy_above_hull_meV_per_atom": 136, "magnetic_order": "none"}, "notes_on_the_results": {"notes": ["The plasma frequency is 3.38 eV at 3° from a, 3.05 along b and 1.58 at 3° from the normal to the ab plane, with a root mean square of 2.78. On their own k-mesh, these sums have 0.36 states per eV and atom at the Fermi level.", "The resistivity times λ is 25.3 × 10⁻¹⁶ Ω m² at 3° from a, 30.1 along b and 94.4 at 3° from the normal to the ab plane, with a harmonic mean of 36.0.", "The remaining notes are on the crystal's structure and ground state.", "Spin–orbit coupling takes the ground state's density of states at the Fermi level from 0.36 to 0.52 per eV per atom. So large a change may come from a sharp peak, and is then unreliable."]}, "run_times": {"this_property": ["r²SCAN+rVV10 single point with band energies, 5 runs (7 atoms, 200 k-points): from 11 s (bands at 85 k-points) to 21 s (bands at 614 k-points) on 16 vCPUs (AMD EPYC), summing to 77 s.", "BoltzTraP2, band interpolation and Boltzmann transport, 3 runs (7 atoms, 3 bands): from 4 s (85 irreducible k-points) to 4 s (614 irreducible k-points) on 4 vCPUs (AMD EPYC), summing to 12 s.", "Together these used 21 vCPU-minutes."]}}